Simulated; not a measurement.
{"series": "Responses to fields and strains: GaN with 16 Sc on cation sites, in a cell of 48 formula units, as a film", "what_changes": "the strain", "about": "These values are gathered from the members' own records, and the series may have further members that aren't given here. A pair of members is compared in the methods that have both. The methods disagree on it if two put it in opposite orders, each by more than any stated margin, and it's otherwise too close to tell if one is within that margin. Signs are counted likewise. A percentage is null where the mean size is within the margin. Agreement between methods doesn't show that they're right.", "quantities": [{"quantity": "the wurtzite phase's static permittivity along c", "methods_and_checks": ["DFT, for one domain at 0 K, from structures that the learned potential PET-MAD proposed. Each functional has its own relaxations. Against measurements, the static permittivity of stress-free cells in r²SCAN+rVV10 had errors of +0 to +1% (2 values) in GaN."], "members": [{"member": "-3%", "r²SCAN+rVV10": 11.7, "r²SCAN": 11.79, "PBEsol": 12.35, "LDA": 12.0}, {"member": "-2%", "r²SCAN+rVV10": 12.07, "r²SCAN": 12.15, "PBEsol": 12.74, "LDA": 12.38}, {"member": "-1%", "r²SCAN+rVV10": 12.55, "r²SCAN": 12.61, "PBEsol": 13.24, "LDA": 12.88}, {"member": "0%", "r²SCAN+rVV10": 13.15, "r²SCAN": 13.19, "PBEsol": 13.89, "LDA": 13.53}, {"member": "1%", "r²SCAN+rVV10": 13.91, "r²SCAN": 13.9, "PBEsol": 14.7, "LDA": 14.36}, {"member": "2%", "r²SCAN+rVV10": 14.83, "r²SCAN": 14.77, "PBEsol": 15.72, "LDA": 15.42}, {"member": "3%", "r²SCAN+rVV10": 15.91, "r²SCAN": 15.78, "PBEsol": 16.96, "LDA": 16.69}], "agreement": {"margin": 0.05, "all methods": {"on_each_member's_sign": {"agree": 7, "disagree": 0}, "on_each_pair's_order": {"agree": 21, "disagree": 0}}, "r²SCAN against r²SCAN+rVV10": {"on_each_member's_sign": {"agree": 7, "disagree": 0}, "on_each_pair's_order": {"agree": 21, "disagree": 0}, "mean_difference": 0.01, "mean_absolute_difference_as_percent_of_the_mean_size": 0.5, "mean_absolute_difference_in_changes_between_members_as_percent_of_their_mean_size": 5.2}, "PBEsol against r²SCAN+rVV10": {"on_each_member's_sign": {"agree": 7, "disagree": 0}, "on_each_pair's_order": {"agree": 21, "disagree": 0}, "mean_difference": 0.783, "mean_absolute_difference_as_percent_of_the_mean_size": 5.8, "mean_absolute_difference_in_changes_between_members_as_percent_of_their_mean_size": 8.9}, "LDA against r²SCAN+rVV10": {"on_each_member's_sign": {"agree": 7, "disagree": 0}, "on_each_pair's_order": {"agree": 21, "disagree": 0}, "mean_difference": 0.449, "mean_absolute_difference_as_percent_of_the_mean_size": 3.3, "mean_absolute_difference_in_changes_between_members_as_percent_of_their_mean_size": 10.9}}}, {"quantity": "the wurtzite phase's e33, in C/m²", "methods_and_checks": ["DFT, for one domain at 0 K, from structures that the learned potential PET-MAD proposed. Each functional has its own relaxations. This quantity wasn't checked against measurements in GaN."], "members": [{"member": "-3%", "r²SCAN+rVV10": 0.81, "r²SCAN": 0.73, "PBEsol": 0.76, "LDA": 0.84}, {"member": "-2%", "r²SCAN+rVV10": 1.1, "r²SCAN": 1.01, "PBEsol": 1.05, "LDA": 1.14}, {"member": "-1%", "r²SCAN+rVV10": 1.41, "r²SCAN": 1.31, "PBEsol": 1.36, "LDA": 1.47}, {"member": "0%", "r²SCAN+rVV10": 1.75, "r²SCAN": 1.64, "PBEsol": 1.71, "LDA": 1.83}, {"member": "1%", "r²SCAN+rVV10": 2.11, "r²SCAN": 1.98, "PBEsol": 2.08, "LDA": 2.22}, {"member": "2%", "r²SCAN+rVV10": 2.47, "r²SCAN": 2.34, "PBEsol": 2.47, "LDA": 2.63}, {"member": "3%", "r²SCAN+rVV10": 2.82, "r²SCAN": 2.69, "PBEsol": 2.86, "LDA": 3.03}], "agreement": {"margin": 0.015, "all methods": {"on_each_member's_sign": {"agree": 7, "disagree": 0}, "on_each_pair's_order": {"agree": 21, "disagree": 0}}, "r²SCAN against r²SCAN+rVV10": {"on_each_member's_sign": {"agree": 7, "disagree": 0}, "on_each_pair's_order": {"agree": 21, "disagree": 0}, "mean_difference": -0.11, "mean_absolute_difference_as_percent_of_the_mean_size": 6.2, "mean_absolute_difference_in_changes_between_members_as_percent_of_their_mean_size": 2.7}, "PBEsol against r²SCAN+rVV10": {"on_each_member's_sign": {"agree": 7, "disagree": 0}, "on_each_pair's_order": {"agree": 21, "disagree": 0}, "mean_difference": -0.0257, "mean_absolute_difference_as_percent_of_the_mean_size": 2.1, "mean_absolute_difference_in_changes_between_members_as_percent_of_their_mean_size": 4.1}, "LDA against r²SCAN+rVV10": {"on_each_member's_sign": {"agree": 7, "disagree": 0}, "on_each_pair's_order": {"agree": 21, "disagree": 0}, "mean_difference": 0.0986, "mean_absolute_difference_as_percent_of_the_mean_size": 5.5, "mean_absolute_difference_in_changes_between_members_as_percent_of_their_mean_size": 8.8}}}, {"quantity": "the wurtzite phase's d33 with its plane clamped, in pm/V", "methods_and_checks": ["DFT, for one domain at 0 K, from structures that the learned potential PET-MAD proposed. Each functional has its own relaxations. This quantity wasn't checked against measurements in GaN."], "members": [{"member": "-3%", "r²SCAN+rVV10": 2.6, "r²SCAN": 2.36, "PBEsol": 2.56, "LDA": 2.68}, {"member": "-2%", "r²SCAN+rVV10": 3.85, "r²SCAN": 3.55, "PBEsol": 3.86, "LDA": 3.98}, {"member": "-1%", "r²SCAN+rVV10": 5.44, "r²SCAN": 5.05, "PBEsol": 5.52, "LDA": 5.68}, {"member": "0%", "r²SCAN+rVV10": 7.49, "r²SCAN": 6.95, "PBEsol": 7.68, "LDA": 7.9}, {"member": "1%", "r²SCAN+rVV10": 10.03, "r²SCAN": 9.33, "PBEsol": 10.45, "LDA": 10.75}, {"member": "2%", "r²SCAN+rVV10": 13.06, "r²SCAN": 12.2, "PBEsol": 13.91, "LDA": 14.27}, {"member": "3%", "r²SCAN+rVV10": 16.32, "r²SCAN": 15.41, "PBEsol": 17.86, "LDA": 18.02}], "agreement": {"margin": 0.05, "all methods": {"on_each_member's_sign": {"agree": 7, "disagree": 0}, "on_each_pair's_order": {"agree": 21, "disagree": 0}}, "r²SCAN against r²SCAN+rVV10": {"on_each_member's_sign": {"agree": 7, "disagree": 0}, "on_each_pair's_order": {"agree": 21, "disagree": 0}, "mean_difference": -0.563, "mean_absolute_difference_as_percent_of_the_mean_size": 6.7, "mean_absolute_difference_in_changes_between_members_as_percent_of_their_mean_size": 5.4}, "PBEsol against r²SCAN+rVV10": {"on_each_member's_sign": {"agree": 7, "disagree": 0}, "on_each_pair's_order": {"agree": 21, "disagree": 0}, "mean_difference": 0.436, "mean_absolute_difference_as_percent_of_the_mean_size": 5.3, "mean_absolute_difference_in_changes_between_members_as_percent_of_their_mean_size": 10.5}, "LDA against r²SCAN+rVV10": {"on_each_member's_sign": {"agree": 7, "disagree": 0}, "on_each_pair's_order": {"agree": 21, "disagree": 0}, "mean_difference": 0.641, "mean_absolute_difference_as_percent_of_the_mean_size": 7.6, "mean_absolute_difference_in_changes_between_members_as_percent_of_their_mean_size": 11.7}}}, {"quantity": "the wurtzite phase's thickness coupling kt², in %", "methods_and_checks": ["DFT, for one domain at 0 K, from structures that the learned potential PET-MAD proposed. Each functional has its own relaxations. This quantity wasn't checked against measurements in GaN."], "members": [{"member": "-3%", "r²SCAN+rVV10": 2.0, "r²SCAN": 1.6, "PBEsol": 1.7, "LDA": 2.1}, {"member": "-2%", "r²SCAN+rVV10": 3.8, "r²SCAN": 3.2, "PBEsol": 3.5, "LDA": 4.0}, {"member": "-1%", "r²SCAN+rVV10": 6.5, "r²SCAN": 5.6, "PBEsol": 6.0, "LDA": 6.8}, {"member": "0%", "r²SCAN+rVV10": 10.1, "r²SCAN": 8.9, "PBEsol": 9.6, "LDA": 10.8}, {"member": "1%", "r²SCAN+rVV10": 14.6, "r²SCAN": 13.1, "PBEsol": 14.3, "LDA": 15.8}, {"member": "2%", "r²SCAN+rVV10": 19.8, "r²SCAN": 17.9, "PBEsol": 19.8, "LDA": 21.6}, {"member": "3%", "r²SCAN+rVV10": 24.6, "r²SCAN": 22.9, "PBEsol": 25.4, "LDA": 27.0}], "agreement": {"margin": 0.15, "all methods": {"on_each_member's_sign": {"agree": 7, "disagree": 0}, "on_each_pair's_order": {"agree": 21, "disagree": 0}}, "r²SCAN against r²SCAN+rVV10": {"on_each_member's_sign": {"agree": 7, "disagree": 0}, "on_each_pair's_order": {"agree": 21, "disagree": 0}, "mean_difference": -1.17, "mean_absolute_difference_as_percent_of_the_mean_size": 10.1, "mean_absolute_difference_in_changes_between_members_as_percent_of_their_mean_size": 6.8}, "PBEsol against r²SCAN+rVV10": {"on_each_member's_sign": {"agree": 7, "disagree": 0}, "on_each_pair's_order": {"agree": 21, "disagree": 0}, "mean_difference": -0.157, "mean_absolute_difference_as_percent_of_the_mean_size": 3.3, "mean_absolute_difference_in_changes_between_members_as_percent_of_their_mean_size": 4.5}, "LDA against r²SCAN+rVV10": {"on_each_member's_sign": {"agree": 7, "disagree": 0}, "on_each_pair's_order": {"agree": 21, "disagree": 0}, "mean_difference": 0.957, "mean_absolute_difference_as_percent_of_the_mean_size": 8.2, "mean_absolute_difference_in_changes_between_members_as_percent_of_their_mean_size": 10.2}}}, {"quantity": "the wurtzite phase's C33, in GPa", "methods_and_checks": ["DFT, for one domain at 0 K, from structures that the learned potential PET-MAD proposed. Each functional has its own relaxations. Against measurements, the stiffness of stress-free cells in r²SCAN+rVV10 had errors of −2 to +5% (5 values) in GaN."], "members": [{"member": "-3%", "r²SCAN+rVV10": 311.0, "r²SCAN": 310.0, "PBEsol": 296.0, "LDA": 313.0}, {"member": "-2%", "r²SCAN+rVV10": 285.0, "r²SCAN": 285.0, "PBEsol": 271.0, "LDA": 285.0}, {"member": "-1%", "r²SCAN+rVV10": 259.0, "r²SCAN": 260.0, "PBEsol": 247.0, "LDA": 258.0}, {"member": "0%", "r²SCAN+rVV10": 234.0, "r²SCAN": 236.0, "PBEsol": 222.0, "LDA": 232.0}, {"member": "1%", "r²SCAN+rVV10": 210.0, "r²SCAN": 213.0, "PBEsol": 199.0, "LDA": 207.0}, {"member": "2%", "r²SCAN+rVV10": 189.0, "r²SCAN": 192.0, "PBEsol": 178.0, "LDA": 185.0}, {"member": "3%", "r²SCAN+rVV10": 173.0, "r²SCAN": 175.0, "PBEsol": 160.0, "LDA": 168.0}], "agreement": {"margin": 1.5, "all methods": {"on_each_member's_sign": {"agree": 7, "disagree": 0}, "on_each_pair's_order": {"agree": 21, "disagree": 0}}, "r²SCAN against r²SCAN+rVV10": {"on_each_member's_sign": {"agree": 7, "disagree": 0}, "on_each_pair's_order": {"agree": 21, "disagree": 0}, "mean_difference": 1.43, "mean_absolute_difference_as_percent_of_the_mean_size": 0.7, "mean_absolute_difference_in_changes_between_members_as_percent_of_their_mean_size": 2.9}, "PBEsol against r²SCAN+rVV10": {"on_each_member's_sign": {"agree": 7, "disagree": 0}, "on_each_pair's_order": {"agree": 21, "disagree": 0}, "mean_difference": -12.6, "mean_absolute_difference_as_percent_of_the_mean_size": 5.3, "mean_absolute_difference_in_changes_between_members_as_percent_of_their_mean_size": 2.9}, "LDA against r²SCAN+rVV10": {"on_each_member's_sign": {"agree": 7, "disagree": 0}, "on_each_pair's_order": {"agree": 21, "disagree": 0}, "mean_difference": -1.86, "mean_absolute_difference_as_percent_of_the_mean_size": 1.0, "mean_absolute_difference_in_changes_between_members_as_percent_of_their_mean_size": 4.7}}}]}